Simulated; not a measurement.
{"formula": "Ba2P", "space_group": "Cmce", "property": "orbital make-up of the electronic states", "method": {"name": "r²SCAN+rVV10, with Löwdin's projections of the states", "program": "our DFT code", "known_error": "In our tests on 61 crystals, our DFT code and VASP agreed within 0.05 eV on a centre and 1 point on a share nine times in ten, but another choice of orbitals often changes a share by 10 to 60% of itself, and typically moves a centre by 0.1 eV, or by 0.3 for an early metal's d and 0.7 for a metal's p."}, "notes": ["Our DFT code projects the states on free atoms' orbitals, made orthogonal by Löwdin's method, and our own script averages over energy, so counts and shares are approximate."], "caution": "The crystal's structure or ground state is in some doubt; see the notes after the results.", "structure": {"cell": {"a": 4.663, "b": 7.99, "c": 15.709}, "sites": [["Ba", "8f", 0, 0.165, 0.3917], ["P", "4a", 0, 0, 0]], "relaxed_in": "r²SCAN+rVV10", "starting_structure": "a calculated one from the Alexandria database"}, "values": {"filled_shells": null, "shares_at_the_fermi_level_percent": null}, "ground_state": {"method": "r²SCAN+rVV10", "program": "our DFT code", "energy_above_hull_meV_per_atom": 37, "magnetic_order": "ferromagnetic", "kind_of_order_is_decided_in_this_method": false}, "notes_on_the_results": {"notes": ["A run for this analysis departs from the ground state's: a moment differs by 0.82 μB. So one of the two isn't converged, or they are in different states. For that reason its figures, which follow, don't count as the crystal's values. Filled states per atom, of the shells that this analysis covers, with their centre, and in brackets their mean energies around the 10% and the 90% mark: Ba 5p, 6.0 electrons at −14.14 eV (−14.44 to −13.99); P 3p, 5.0 electrons at −1.79 eV (−2.52 to −1.43). Energies are from the Fermi level, and states are counted down to −17 eV. A shell may have gaps between its marks, and a little weight in a distant band can pull either one far out.", "A run for this analysis departs from the ground state's: a moment differs by 0.82 μB. So one of the two isn't converged, or they are in different states. For that reason its figures, which follow, don't count as the crystal's values. States at the Fermi level, per eV and per atom of each element: Ba 5d 0.282 and P 3p 0.107. So the states there are 53% Ba 5d, 10% P 3p and 37% in other orbitals. The d shell of Ba is wide enough to take in part of its neighbours' states, so its share can be too high. All the states, of both spins, per eV and atom: 0.353 at the Fermi level. Below it they average 0.495 over 0.3 eV and 0.273 over 1.5 eV, and above it 0.621 and 0.964. Within 1.5 eV of the Fermi level, and averaged over about 0.1 eV, that density is highest (3.25) at the lower end of that range. Unaveraged, it is under 0.002, as in a gap or a very light band, from about −1.43 to −1.18 eV.", "The remaining notes are on the crystal's structure and ground state.", "The magnetic order is undecided, since the lowest states are too close to rank with confidence. DFT often gives a metal weak moments that the real one lacks, so this one's may not be real."]}, "run_times": {"this_property": ["Our DFT code, r²SCAN+rVV10 single point with density of states, 8 runs (6 atoms, 1,280-point k-mesh for the density of states, spin-polarised): from 51 s (243 k-points) to 2.5 min (676 k-points) on 16 vCPUs (AMD EPYC), summing to 13 min.", "Of these, the runs added for the analysis of the shells (methods run: r²SCAN+rVV10) used 1.7 vCPU-hours.", "Of these, the runs added for the analysis of the Fermi level (methods run: r²SCAN+rVV10) used 1.8 vCPU-hours.", "A calculation may also rest on runs that weren't added for it."]}}